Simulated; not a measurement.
{"formula": "EuGa2Br8", "space_group": "C2/m", "property": "refractive index and optical absorption", "method": {"name": "r²SCAN+rVV10 by independent particles, moved to HSE06's gap, without excitons, local fields, phonons or spin–orbit coupling", "program": "dft", "known_error": "We have no test on magnets, and in our tests on 54 other crystals with direct gaps over 1.2 eV, it missed the refractive index measured below the gap by 3% on average."}, "notes": ["The onsets share the error of HSE06's gap. In our tests on three rock-salt chalcogenides of divalent europium, HSE06's gap was 1 to 1.5 eV narrower than the measured one, and we have no test on its other compounds.", "The remaining notes are on the crystal's structure and ground state.", "r²SCAN can make the volume of a compound of divalent Eu 5% too small.", "r²SCAN puts europium's filled 4f states too high, so the real gap may be much wider than r²SCAN's.", "r²SCAN+rVV10 can choose the wrong magnetic order, or give one to a crystal that really has none."], "caution": "Some of these results are doubtful; see the notes after them.", "structure": {"cell": {"a": 13.364, "b": 8.057, "c": 7.052, "beta": 102.78}, "sites": [["Eu", "2a", 0, 0, 0], ["Ga", "4i", 0.1999, 0, 0.6737], ["Br", "4i", 0.1821, 0, 0.3325], ["Br", "4i", 0.3748, 0, 0.7937], ["Br", "8j", 0.1125, 0.2287, 0.768]], "relaxed_in": "r²SCAN+rVV10", "starting_structure": "a guess, made by putting other elements into another crystal's structure, and relaxing or resizing it with learned potentials"}, "values": {"refractive_index_at_long_wavelengths": 1.77, "electronic_permittivity": 3.14, "refractive_index_at_589_nm": 1.81, "refractive_index_at_589_nm_by_polarisation": {"along b": 1.76, "at 5° from a": 1.83, "nearly perpendicular to the ab plane": 1.84}, "birefringence_at_long_wavelengths": 0.06, "birefringence_at_589_nm": 0.078, "abbe_number": null, "onset_of_direct_absorption_at_1_per_μm_eV": 2.71, "onset_above_band_gap_eV": 0.14, "onset_of_direct_absorption_at_10_per_μm_eV": 5.98, "direct_absorption_at_589_nm_per_μm": 0, "efficiency_of_an_ideal_solar_cell_0.5_μm_thick_by_direct_absorption_percent": 8.1}, "ground_state": {"method": "r²SCAN+rVV10", "program": "dft", "energy_above_hull_meV_per_atom": 8, "magnetic_order": "ferromagnetic", "kind_of_order_is_decided_in_this_method": false}, "notes_on_the_results": {"notes": ["Every transition is moved up by 2.12 eV, which makes the least direct gap 2.58 eV, as in HSE06. That is also its band gap, to within 0.02 eV.", "The transition across r²SCAN+rVV10's least direct gap, at Γ, is weak: its Kane energy 2|p|²/m is 0.04 eV, as a mean over polarisations. That is summed over the 2 transitions within about 0.03 eV of the lowest. The first transition at that point whose mean Kane energy is 1 eV or more lies 3.03 eV higher.", "Some polarisation reaches 1 per μm at 2.62 eV, but from 3.79 to 4.58 eV none does, and only at 4.63 eV do they all. The first polarisation lies perpendicular to the ab plane and the last at 34° from c, 48° apart. In between, the strongest absorption falls back to 0.00 per μm, at 4.17 eV.", "Up to 10 eV, the mean ε₂, smoothed by 0.1 eV, has peaks of 0.43 at 3.4 eV, 0.49 at 4.8 eV, 1.7 at 6.8 eV and 5.7 at 9.2 eV.", "The mean index rises by 0.0560 from 656 to 486 nm, for an Abbe number of 14.5, which doesn't count, since the crystal absorbs at or near those wavelengths.", "Sunlight (AM1.5G) offers 5.4 mA/cm² above the band gap of 2.57 eV, of which a film 500 nm thick on a mirror, with no reflection at its front, absorbs 3.9. With only the radiative loss of a perfect absorber with that gap, a film's efficiency would be 8.1%. That is as uncertain as the absorption near the edge.", "The shift exceeds the gap that it corrects, so the strength of the absorption near the edge is uncertain. Where that absorption is strong, the index is uncertain too, even at long wavelengths. In a magnet one shift for all transitions is crude, and those within an ion's own shell, which colour many such crystals, are missing. Local fields would lower the index and the absorption most for light polarised perpendicular to its chains. r²SCAN+rVV10 misplaces the f levels of Eu, so the transitions from or to them are unreliable.", "A weaker band lies below the main absorption, and the onset at 1 per μm may be either's.", "The remaining notes are on the crystal's structure and ground state.", "The crystal's relaxation moved far from the starting structure.", "The magnetic order is undecided, since the lowest states are too close to rank with confidence. The spins lie 7.1 Å or more apart and hardly couple, so they would be paramagnetic at all but the lowest temperatures."]}, "run_times": {"this_property": ["HSE06 single point with band energies (11 atoms, 3×3×3 k-mesh, bands at 5 k-points, spin-polarised): 22 s on 16 vCPUs (AMD EPYC).", "r²SCAN+rVV10 single point with independent-particle optics (11 atoms, 144 k-points, 129 bands, k·p interpolation between the k-points, spin-polarised): 1.7 min on 16 vCPUs (Intel Xeon).", "r²SCAN+rVV10 single point with independent-particle optics (11 atoms, 144 k-points, 1 k-point for the optics, 28 empty bands, spin-polarised): 68 s on 16 vCPUs (Intel Xeon).", "Together these used 51 vCPU-minutes."]}}